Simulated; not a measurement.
{"formula": "Cd2SnSiAs4", "space_group": "I-4", "property": "point defect", "of": {"defect": "Sn on Si's site"}, "method": {"name": "HSE06 supercell at one k-point, with the atoms held where r²SCAN+rVV10 left them after a search in PBEsol, and corrected for its size", "program": "VASP 6.6.1, with our DFT code for the band gap and the permittivities, and pydefect 0.10.1 for the correction", "known_error": "This sort of defect wasn't checked systematically, but donors' levels deeper than 0.1 eV were 0.3 eV from measured ones on average, and anion vacancies' 0.5 eV."}, "notes": ["Charges from +2 to −2 were calculated, in a supercell of 48 atoms whose images lie 11.1 Å apart. There, at one mean-value k-point, away from Γ, VASP relaxed 15 defect structures with PBEsol, and then, with r²SCAN+rVV10, the best at each charge that the defect held. A relaxation stops, often at its first step in the second functional, once it is predicted to gain under 4 meV more in the first or 8 meV in the second, and that gain is counted. One that runs out of steps may have up to 50 meV left. The size correction (after Kumagai and Oba) uses a static permittivity of 15.1 to 15.3 by axis.", "An electron that might trap itself beside it wasn't sought. Only the nearest neighbours are listed, so longer bonds may be left out."], "caution": "The crystal's structure or ground state is in some doubt; see the notes after the results.", "structure": {"cell": {"a": 6, "c": 11.447}, "sites": [["Cd", "2a", 0, 0, 0], ["Cd", "2c", 0, 0.5, 0.25], ["Sn", "2b", 0, 0, 0.5], ["Si", "2d", 0, 0.5, 0.75], ["As", "8g", 0.2279, 0.2697, 0.6333]], "relaxed_in": "r²SCAN+rVV10", "starting_structure": "a calculated one, made by putting other elements into a structure from the Materials Project or the Crystallography Open Database and relaxing it with the learned potential PET-OMat"}, "values": {"host_band_gap_eV": 0.91, "stable_charges": [0], "transition_levels": []}, "ground_state": {"method": "r²SCAN+rVV10", "program": "our DFT code", "energy_above_hull_meV_per_atom": 2, "magnetic_order": "none"}, "notes_on_the_results": {"notes": ["VASP then ran HSE06 on one of the defect's structures and on the perfect cell, with the atoms held. Those are the states that were stable in r²SCAN or might become so, and the hybrid hasn't tested any other charge. The valence-band top is the perfect cell's highest level, moved by r²SCAN's step from its k-point to the true top, and the gap of 0.9 eV is HSE06's by our DFT code. These values leave out spin–orbit coupling, which narrows the ground state's gap by 0.07 eV.", "The defect is neutral at every Fermi level, with no level found in the gap. No positive state was found to be stable in the gap. No negative state was found to be stable in the gap.", "Counting from the valence-band top, the study from r²SCAN+rVV10's energies, in the same gap, has no level in the gap.", "At a charge of 0, it has 4 As at 2.58 Å, where Si had 4 As at 2.36 Å.", "The remaining notes are on the crystal's structure and ground state.", "At its size, the gap in r²SCAN+rVV10 is typically 20 to 40% too narrow, by our tests, and can be under half the real one."]}, "run_times": {"this_property": ["Our DFT code, r²SCAN single point, 2 runs (8 atoms): 10 s (4×4×4 k-mesh) and 17 s (200 k-points) on 4 vCPUs (AMD EPYC).", "Our DFT code, r²SCAN single point with band energies, 3 runs (8 atoms, 5×5×5 k-mesh): from 9 s (bands at 4 k-points) to 34 s (bands at 97 k-points) on 4 vCPUs (AMD EPYC), summing to 54 s.", "Our DFT code, HSE06 single point with band energies (8 atoms, 75 k-points, bands at 3 k-points): 76 s on 16 vCPUs (AMD EPYC).", "Our DFT code, r²SCAN DFPT Γ-point phonons, permittivity and Born charges with their ground state (8 atoms, 200 k-points, further k-points of its own for the field's response): 2.5 min on 16 vCPUs (AMD EPYC).", "pydefect, finite-size charge corrections, 15 runs: 2 to 3 s each on 4 vCPUs (AMD EPYC), summing to 34 s.", "Its runs, timed or not, include those on the perfect crystal, and the semilocal search for the defect's structures."]}}